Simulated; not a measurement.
{"formula": "C10H18N2NiO8", "space_group": "P2_1/c", "property": "band gap and magnetic moments under pressure", "method": {"name": "r²SCAN+rVV10, from cells of slightly less and more volume with the shape and atoms relaxed, at 0 K", "program": "dft", "known_error": "In our tests of r²SCAN on nine mostly stiff crystals without moments, the gap's dE/d ln V was on average 1.0 eV from the measured one and its dE/dP 7 meV per GPa, though a soft crystal's error per GPa can be many times that, and those tests say nothing of a magnet's slopes."}, "notes": ["Its molecules, chains or layers are only weakly bound to one another, so the modulus, and any slope per GPa, is rough.", "The remaining notes are on the crystal's structure and ground state.", "Without a U, the gap in r²SCAN+rVV10 of a compound with moments on an open d shell can be several times too narrow.", "r²SCAN+rVV10 can choose the wrong magnetic order, or give one to a crystal that really has none."], "caution": "Some of these results are doubtful; see the notes after them.", "structure": {"cell": {"a": 8.247, "b": 11.813, "c": 7.829, "beta": 114.63}, "sites": [["N", "4e", 0.4239, 0.2153, 0.0297], ["H", "4e", 0.1234, 0.6583, 0.7444], ["H", "4e", 0.1155, 0.7037, 0.5513], ["H", "4e", 0.1566, 0.2389, -0.0543], ["H", "4e", 0.3227, 0.1254, 0.4204], ["H", "4e", 0.3119, 0.6835, 0.2869], ["H", "4e", 0.3751, 0.6269, 0.5147], ["H", "4e", 0.4531, 0.562, 0.3585], ["H", "4e", 0.5265, 0.1234, 0.6309], ["H", "4e", 0.4713, 0.6613, 0.0862], ["Ni", "2a", 0, 0, 0], ["C", "4e", 0.0063, 0.0344, 0.3805], ["C", "4e", 0.0327, 0.5788, 0.9657], ["C", "4e", 0.2631, 0.1755, -0.0018], ["C", "4e", 0.4199, 0.6423, 0.4037], ["C", "4e", 0.451, 0.1664, 0.4974], ["O", "4e", 0.0152, 0.0789, 0.2397], ["O", "4e", 0.0735, 0.6739, 0.9246], ["O", "4e", 0.1476, 0.637, 0.6346], ["O", "4e", 0.2344, 0.075, 0.0248]], "relaxed_in": "r²SCAN+rVV10", "starting_structure": "a measured one from the Crystallography Open Database"}, "values": {"gap_slope_with_pressure_meV_per_GPa": 36.1, "gap_slope_with_log_volume_eV": -0.71, "least_direct_gap_slope_with_log_volume_eV": 1.06, "log_moment_slope_with_log_volume": -0.02, "hydrostatic_bulk_modulus_GPa": 19.6}, "ground_state": {"method": "r²SCAN+rVV10", "program": "dft", "energy_above_hull_meV_per_atom": 180, "band_gap_eV": 2.81, "magnetic_order": "ferromagnetic", "kind_of_order_is_decided_in_this_method": false}, "notes_on_the_results": {"notes": ["With 2% less and more volume (steps of 0.02 in ln V), and the shape and atoms relaxed, in the same magnetic order, the pressure changes by +0.42 and −0.36 GPa, which is a bulk modulus of 19.6 GPa. Each 1% of volume changes a by 0.27%, b by 0.39% and c by 0.16%, and the angles too.", "The r²SCAN+rVV10 gap changes by +13 meV when squeezed and by −15 meV when stretched, so dE/d ln V is −0.71 eV and dE/dP is 36.1 meV per GPa.", "The least direct gap changes by −23 meV when squeezed and by +19 meV when stretched, so its dE/d ln V is 1.06 eV and its dE/dP is −54.1 meV per GPa.", "The integral of the spin density's size, which is 0.05 μB per atom, changes by +0.03% when squeezed and by −0.03% when stretched, so d ln m/d ln V is −0.02. The net moment doesn't change.", "A slope of under 1 eV in the volume is within the method's error, so even its sign is unsure.", "The remaining notes are on the crystal's structure and ground state.", "The crystal's relaxation moved far from the starting structure.", "Its volume ends 5% smaller than in the measured structure from which it began. The calculation leaves out thermal and zero-point expansion.", "The magnetic order is undecided, since the lowest states are too close to rank with confidence. The spins lie 7.1 Å or more apart and hardly couple, so they would be paramagnetic at all but the lowest temperatures.", "The gap depends on the order: in r²SCAN+rVV10 and on the same k-points, another state, with opposed spins and no net moment, has a gap that is 0.12 eV wider."]}, "run_times": {"this_property": ["r²SCAN+rVV10 relaxation in a fixed cell, 9 runs (78 atoms, 60 k-points, spin-polarised): from 36 s (1 step) to 6.9 min (7 steps) on 16 vCPUs, summing to 30 min.", "r²SCAN+rVV10 single point with band energies, 3 runs (78 atoms, 60 k-points, spin-polarised): from 38 s to 92 s (both of those: bands at 17 k-points) on 16 vCPUs, summing to 3.4 min.", "Together these used 8.8 vCPU-hours."]}}